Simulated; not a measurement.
{"formula": "C15H10BrClO2S", "space_group": "P-1", "property": "spin–orbit splittings at the band edges", "method": {"name": "r²SCAN with spin–orbit coupling", "program": "dft", "known_error": "In our tests on 11 semiconductors with no atom heavier than tellurium, r²SCAN's split-off energies were typically 5% under the measured ones (in Carrier and Wei, arXiv:cond-mat/0403409), while its gaps are usually too narrow, and its spin splittings have had only one test against measurement (Sakano et al., arXiv:1205.3005)."}, "notes": ["The bands, and so the gap, were made self-consistent with spin–orbit coupling, with no atom moved.", "The crystal has an inversion, which with time reversal keeps every level twofold, so no band's spins are split.", "Coordinates of k are in the reciprocal axes of the conventional cell.", "The remaining notes are on the crystal's structure and ground state.", "In a crystal of molecules, the gap in r²SCAN+rVV10 was typically 35 to 45% narrower than by G₀W₀ in our tests."], "structure": {"cell": {"a": 6.356, "b": 9.67, "c": 11.663, "alpha": 99.69, "beta": 91.28, "gamma": 104.35}, "sites": [["C", "2i", 0.0159, 0.4392, 0.2924], ["C", "2i", 0.0513, 0.9789, 0.8322], ["C", "2i", 0.0737, 0.2321, 0.8894], ["C", "2i", 0.1434, 0.7969, 0.0854], ["C", "2i", 0.1728, 0.122, 0.8483], ["C", "2i", 0.1678, 0.0507, 0.1451], ["C", "2i", 0.1699, 0.3771, 0.3496], ["C", "2i", 0.2651, 0.9407, 0.1032], ["C", "2i", 0.3032, 0.2923, 0.3061], ["C", "2i", 0.3399, 0.3362, 0.5014], ["C", "2i", 0.3525, 0.8072, 0.4673], ["C", "2i", 0.4072, 0.3367, 0.6146], ["C", "2i", 0.418, 0.2642, 0.4037], ["C", "2i", 0.4238, 0.8097, 0.5811], ["C", "2i", 0.4355, 0.7373, 0.3705], ["H", "2i", 0.032, 0.5513, 0.3347], ["H", "2i", 0.0469, 0.4354, 0.2006], ["H", "2i", 0.1284, 0.8916, 0.8043], ["H", "2i", 0.1527, 0.6214, 0.703], ["H", "2i", 0.2164, 0.7104, 0.0495], ["H", "2i", 0.3431, 0.1479, 0.8303], ["H", "2i", 0.3422, 0.3922, 0.6884], ["H", "2i", 0.3594, 0.8672, 0.654], ["H", "2i", 0.3726, 0.7394, 0.2839], ["H", "2i", 0.4341, 0.9675, 0.0825], ["O", "2i", 0.1885, 0.4036, 0.4683], ["O", "2i", 0.4501, 0.766, 0.8664], ["S", "2i", 0.3198, 0.2365, 0.1563], ["Br", "2i", 0.246, 0.4266, 0.9162], ["Cl", "2i", 0.1493, 0.8924, 0.4432]], "relaxed_in": "r²SCAN+rVV10", "starting_structure": "a measured one from the Crystallography Open Database"}, "values": {"r²SCAN_gap_without_the_coupling_eV": 3.6, "r²SCAN_gap_with_the_coupling_eV": 3.6, "valence_top_at": "zone-boundary point k = (0, 0, 0.5)", "conduction_bottom_at": "zone-boundary point k = (0, 0.5, −0.5)", "valence_spin_splitting_meV": 0, "valence_spin_splitting_coefficient_α_eV_Å": 0, "conduction_spin_splitting_meV": 0, "conduction_spin_splitting_coefficient_α_eV_Å": 0}, "ground_state": {"method": "r²SCAN+rVV10", "program": "dft", "energy_above_hull_meV_per_atom": 270, "magnetic_order": "none"}, "notes_on_the_results": {"notes": ["Without the coupling, neither edge is a threefold level that lies clear of the other bands, so no split-off energy is given."]}, "run_times": {"this_property": ["r²SCAN single point, 2 runs (60 atoms): 14 s (18 k-points) and 25 s (72 k-points) on 16 vCPUs.", "r²SCAN single point with band energies, 2 runs (60 atoms, 18 k-points): 29 s (bands at 45 k-points) and 71 s (bands at 90 k-points) on 16 vCPUs (Intel Xeon).", "r²SCAN+SOC single point with band energies (60 atoms, 18 k-points, with a search for the band edges over many further k-points): 31 s on 16 vCPUs (Intel Xeon).", "Together these used 45 vCPU-minutes."]}}